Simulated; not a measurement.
{"formula": "InRuSbO6", "space_group": "P4_2nm", "property": "a calculation that gave no result", "of": {"calculation": "magnetocrystalline anisotropy", "settings": {"functional": "r2SCAN", "self-consistent": false}}, "method": {"name": "magnetocrystalline anisotropy, for the crystal as relaxed in r²SCAN", "program": "dft"}, "notes": ["The remaining notes are on the crystal's structure and ground state.", "The magnetic orders were compared without spin–orbit coupling, which is strong on Ru, and can change which is lowest.", "r²SCAN can choose the wrong magnetic order, or give one to a crystal that really has none."], "caution": "The crystal's structure or ground state is in some doubt; see the notes after the results.", "structure": {"cell": {"a": 4.69, "c": 9.576}, "sites": [["In", "2a", 0, 0, 0], ["Ru", "2a", 0, 0, 0.3346], ["Sb", "2a", 0, 0, 0.6672], ["O", "4c", 0.1827, 0.1827, 0.499], ["O", "4c", 0.1999, 0.1999, 0.1738], ["O", "4c", 0.2029, 0.2029, 0.8236]], "relaxed_in": "r²SCAN", "starting_structure": "a calculated one from the Alexandria database"}, "ground_state": {"method": "r²SCAN", "program": "dft", "energy_above_hull_meV_per_atom": 45, "magnetic_order": "antiferromagnetic"}, "notes_on_the_results": {"notes": ["The anisotropy is not settled, since the spins' response to spin–orbit coupling could not be solved in second variation. Self-consistent runs, which don't need that response, weren't made.", "The remaining notes are on the crystal's structure and ground state.", "Without a U, the gap in r²SCAN of a compound with moments on an open d shell can be several times too narrow."]}, "run_times": {"this_calculation": ["r²SCAN single point with force-theorem magnetic anisotropy, stopped by an error (36 atoms, 32 k-points, spin-polarised): 80 s on 16 vCPUs (AMD EPYC).", "r²SCAN single point (36 atoms, 32 k-points, spin-polarised): 61 s on 4 vCPUs (AMD EPYC).", "pymatgen, Ewald sums of magnetic dipoles: 2 s on 4 vCPUs (AMD EPYC).", "Together these used 26 vCPU-minutes."]}}